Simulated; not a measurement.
{"formula": "Y4CAsS2", "space_group": "I4/mmm", "property": "relaxed structure and formation energy", "method": {"name": "r²SCAN", "program": "dft", "known_error": "On compounds other than oxides and halides in our tests, it missed measured formation enthalpies by 0.06 eV per atom and volumes by 1.6% on average. Its competing phases and elements may have used any of our builds. Put on one zero, their energies agreed within 0.13 meV per atom in nine of ten, but about one magnetic run in fifty ended in another state."}, "notes": ["A learned potential took the relaxation's first steps, and DFT finished it. No distortion of lower symmetry was looked for, except any that an order of spins or orbitals brings, so the crystal may be unstable against one.", "The hull is built from a list of measured and predicted phases of these elements, in the same method. Most of those were relaxed by a learned potential and then loosely by DFT, which in a few left the potential's cell as it was.", "In our tests the cohesive energies of 22 transition metals missed by 0.4 eV per atom on average, and a compound carries its elements' errors in proportion.", "The states at the Fermi level are averaged over about 0.1 eV.", "A label such as Y1 counts that element's sites, in the structure's order.", "Our list of phases has no other structure of this formula, so none was compared."], "structure": {"cell": {"a": 5.547, "c": 10.938}, "sites": [["Y", "4c", 0, 0.5, 0], ["Y", "4e", 0, 0, 0.2233], ["C", "2a", 0, 0, 0], ["As", "2b", 0, 0, 0.5], ["S", "4d", 0, 0.5, 0.25]], "relaxed_in": "r²SCAN", "before_relaxation": {"source": "a calculated one, made by putting other elements into a structure from the Materials Project or the Crystallography Open Database and relaxing it with the learned potential PET-OMat", "space_group": "I4/mmm", "cell": {"a": 5.551, "c": 10.919}, "sites": [["Y", "4c", 0, 0.5, 0], ["Y", "4e", 0, 0, 0.2242], ["C", "2a", 0, 0, 0], ["As", "2b", 0, 0, 0.5], ["S", "4d", 0, 0.5, 0.25]]}}, "values": {"formation_energy_eV_per_atom": -1.721, "energy_above_hull_meV_per_atom": 109, "cohesive_energy_eV_per_atom": 5.83, "band_gap_eV": 0.0, "states_at_fermi_level_per_eV_per_atom": 0.2, "unenhanced_sommerfeld_coefficient_mJ_per_K2_per_mol_of_atoms": 0.48, "density_g_per_cm3": 5.0, "volume_Å3_per_atom": 21.04, "magnetic_order": "none", "dimensions_of_bonding": 3, "is_polar": false, "nearest_neighbours_Å": {"Y–C": 2.44, "Y–S": 2.73, "Y–As": 2.77}, "neighbours": {"Y1": "2 S at 2.73 Å, 2 C at 2.77 Å, 2 As at 2.77 Å and 4 Y at 3.70 Å [YS₂C₂As₂ octahedron]", "Y2": "1 C at 2.44 Å, 4 S at 2.79 Å, 1 As at 3.03 Å and 4 Y at 3.70 Å [YCS₄As octahedron, angles 84 to 96°]", "C": "6 Y (2 at 2.44 and 4 at 2.77 Å, the nearest two 180° apart)", "As": "6 Y (4 at 2.77 and 2 at 3.03 Å)", "S": "6 Y (2 at 2.73 and 4 at 2.79 Å)"}, "lowest_mixture_of_other_formulas": [{"formula": "Y3CS2", "space_group": "C2/m", "share_of_atoms": 0.6, "formation_energy_eV_per_atom": -1.829, "structure_is_by_analogy": true}, {"formula": "Y6As5S", "space_group": "C2/m", "share_of_atoms": 0.3, "formation_energy_eV_per_atom": -1.928, "structure_is_from": "Alexandria"}, {"formula": "Y2CS", "space_group": "R-3m", "share_of_atoms": 0.1, "formation_energy_eV_per_atom": -1.54, "structure_is_from": "Alexandria"}], "energy_above_that_mixture_meV_per_atom": 109}, "notes_on_the_results": {"notes": ["Through its 2 C, 2 As and 2 S, Y1 shares edges with 12 Y, and corners with 6 Y (Y–S/As/C–Y 180°). Through its 1 C, 1 As and 4 S, Y2 shares edges with 12 Y, and corners with 6 Y (Y–C/S/As–Y 168 to 180°).", "The formation energy is relative to hcp Y (ferromagnetic in r²SCAN, unlike the real metal; the moments lower that metal by about 40 meV per Y atom), graphite, black As (not its usual form) and orthorhombic S₈.", "No lower state came from starting with parallel spins."]}, "run_times": {"relaxation_and_ground_state": ["r²SCAN single point, 5 runs (8 atoms): from 7 s (200 k-points, light settings) to 14 s (600 k-points) on 4 vCPUs (Intel Xeon), summing to 56 s.", "r²SCAN relaxation (8 atoms, 245 k-points, 5 steps): 13 s on 4 vCPUs (Intel Xeon).", "r²SCAN single point with band energies (8 atoms, 245 k-points, bands at 114 k-points): 19 s on 4 vCPUs (Intel Xeon).", "Together these used 5.9 vCPU-minutes."]}}